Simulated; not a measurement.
{"formula": "CaS", "space_group": "Fm-3m", "property": "the electronic and static permittivities, Born charges and optical vibrations at Γ", "method": {"name": "the dielectric response, starting from the crystal as relaxed in PBEsol", "program": "our DFT code", "run_in": "PBEsol", "as_run": ["Our DFT code calculated the response to a field and the vibrations at Γ by perturbation theory in PBEsol, for the relaxed crystal. The k-mesh may be coarse for the vibrations. It wasn't refined further, since a small error in their forces would change the static permittivity by under 4%."], "by_quantity": ["birefringence: PBEsol, of the electrons alone, at long wavelengths; in size", "refractive index: PBEsol, of the electrons alone, at long wavelengths"], "in_general": "Perturbation theory gives the electronic permittivity and, except in most magnets, the Born charges. Where it can't take the ground state's functional, another stands in. Harmonic vibrations give the ions' part. Against measurements, r²SCAN's electronic permittivity was typically 5% off (HSE06's 2%), at worst 31% high or 66% low, and the top frequency 3%. Across 120 crystals, r²SCAN's static permittivity was typically 4% off below 20, and 21% above. Our DFT code gives the electrons' response and force constants. A repeat uses VASP. Our own scripts take slopes where runs give only forces or Berry phases, impose symmetry and sum rules, find the modes, and apply Gonze and Lee's formulas."}, "caution": "Some of these results are doubtful; see the notes after them.", "structure": {"cell": {"a": 5.633}, "sites": [["Ca", "4a", 0, 0, 0], ["S", "4b", 0.5, 0.5, 0.5]], "relaxed_in": "PBEsol", "starting_structure": "a measured one from the Crystallography Open Database"}, "values": {"electronic_permittivity": 5.21, "static_permittivity": 11.7, "refractive_index": 2.282, "birefringence": 0, "lowest_optical_vibration_at_Γ_in_cm⁻¹": 230, "highest_vibration_at_Γ_without_the_longitudinal_shift_in_cm⁻¹": 230, "highest_vibration_at_Γ_with_the_longitudinal_shift_in_cm⁻¹": 344}, "notes_on_the_results": {"notes": ["Our DFT code calculated the response to a field and the vibrations at Γ by perturbation theory in PBEsol, for the relaxed crystal. The k-mesh may be coarse for the vibrations. It wasn't refined further, since a small error in their forces would change the static permittivity by under 4%.", "Electronic permittivity ε∞, with the ions held: 5.21. Well below the gap and above the vibrations, the mean gives a refractive index of 2.282.", "Born charges in e, as means over directions: Ca +2.35, S −2.35.", "Static permittivity, with the ions free and the cell held: 11.7. The ions' part comes from the vibration at 230 cm⁻¹, whose kinetic energy is 56% S and 44% Ca.", "Optical vibrations at Γ, without the longitudinal shift, in cm⁻¹: 230* (×3). Those marked * are infrared-active. With the field that a long polar wave brings, the highest frequency in any direction is 344 cm⁻¹."]}, "run_times": {"this_calculation": ["Our DFT code, PBEsol DFPT Γ-point phonons, permittivity and Born charges with their ground state (2 atoms, 6×6×6 k-mesh, 6×6×6 k-mesh for the field's response in a reduced basis): 7 s on 4 vCPUs (Intel Xeon)."]}}